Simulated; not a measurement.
{"material": "amorphous Al₀.₇Mg₀.₃O₁.₃₅ on 4H-SiC", "family": "amorphous insulators on GaN and silicon carbide", "design": {"channel": "4H-SiC", "host": "Al", "guest": "Mg", "share": 0.3, "nitrogen": 0}, "what": "one periodic stack of amorphous Al₀.₇Mg₀.₃O₁.₃₅ and 4H-SiC(0001), with two interfaces", "formula": "Al34Mg15C120H24O78Si120", "method": "Quenched from the melt with the learned potential PET-MAD, and partly relaxed in r²SCAN with the channel's inner planes held. The barriers use this stack's line-up, HSE06 edges for the channel, and dielectric-dependent PBE0 edges for the vibrating glass. The channel is two mirrored halves, whose backs are capped with hydrogen and face each other across a gap.", "check_against_measurements": {"summary": "Barriers for holes were compared with 18 photoemission values from three groups, mostly of simple oxides on GaN. A change of insulator within one group's values was 0.63 eV off, against 1.03 eV for predicting no change, but among the metal oxides alone it was hardly better than predicting no change. Barriers for electrons failed the same check (1.6 eV off, no better than no change), and oxynitrides, the interface's own dipole and the other properties are unchecked.", "properties": {"barrier for holes": {"bar": "missed, with an error in a change of 0.63 eV, where 0.5 was allowed and predicting no change gives 1.03", "least_change_taken_as_resolved": "0.65 eV"}}, "failed": {"barrier for electrons": "an error in a change of 1.63 eV, against a bar of 0.50 and 1.60 for predicting no change"}}, "caveats": ["The hybrid's gaps of these glasses can miss those of real films by about 2 eV either way. Silica's is 9.9 eV against a measured 8.9 (Afanas'ev and Stesmans, 2000), and MgO's barriers on GaN are 2.3 eV for holes and 0.1 for electrons, against a measured 1.2 and 2.8 (Supardan and colleagues, 2019)."], "caution": "Some of these results are doubtful; see the notes after them.", "against_photoemission": "This very pair wasn't compared. In the check's Al₂O₃ on 4H-SiC, the insulator's conduction edge over the channel's valence edge is 0.82 eV below one group's measured value, and the barrier for holes is 0.71 eV above one group's measured value. This design may miss by another amount.", "quench_ps": 13.8, "barriers_ev": {"electrons": 1.481, "holes": 2.338}, "r2scan_gap_at_one_k_point_ev": 2.698, "largest_force_left_ev_angstrom": 0.109, "structure_from_learned_potential": {"lattice_angstrom": [[9.228, 5.328, 0.0], [-9.228, 5.328, 0.0], [0.0, 0.0, 44.668]], "sites_fractional": [["Si", 0.0003, 0.5073, 0.6147], ["Si", 0.1747, 0.8427, 0.6147], ["Si", 0.0008, 0.0051, 0.6141], ["Si", 0.1708, 0.3353, 0.6134], ["Si", 0.3373, 0.6701, 0.6132], ["Si", 0.3361, 0.1719, 0.6139], ["Si", 0.504, 0.5076, 0.6136], ["Si", 0.6711, 0.8375, 0.6125], ["Si", 0.5057, 0.0066, 0.6125], ["Si", 0.6708, 0.3367, 0.614], ["Si", 0.8359, 0.6703, 0.6138], ["Si", 0.835, 0.171, 0.6135], ["C", 0.1694, 0.6714, 0.6005], ["C", 0.3383, 0.0068, 0.5993], ["C", 0.1687, 0.1692, 0.5995], ["C", 0.3355, 0.5026, 0.5994], ["C", 0.5031, 0.8371, 0.5994], ["C", 0.5037, 0.3389, 0.6005], ["C", 0.67, 0.6707, 0.5991], ["C", 0.8355, 0.005, 0.5991], ["C", 0.6711, 0.1722, 0.5989], ["C", 0.8352, 0.5039, 0.5995], ["C", 0.0036, 0.8379, 0.6007], ["C", 0.0035, 0.339, 0.601], ["Si", 0.1668, 0.6673, 0.5576], ["Si", 0.3339, 0.0011, 0.5572], ["Si", 0.1668, 0.1668, 0.5572], ["Si", 0.3335, 0.5002, 0.557], ["Si", 0.5002, 0.8338, 0.557], ["Si", 0.5007, 0.3342, 0.5575], ["Si", 0.6673, 0.6672, 0.557], ["Si", 0.8336, 0.0009, 0.557], ["Si", 0.6674, 0.1676, 0.5569], ["Si", 0.8335, 0.5006, 0.5572], ["Si", 0.0006, 0.8341, 0.5578], ["Si", 0.0005, 0.3345, 0.5576], ["C", 0.1667, 0.5, 0.5432], ["C", 0.3333, 0.8333, 0.5432], ["C", 0.1667, 1.0, 0.5432], ["C", 0.3333, 0.3333, 0.5432], ["C", 0.5, 0.6667, 0.5432], ["C", 0.5, 0.1667, 0.5432], ["C", 0.6667, 0.5, 0.5432], ["C", 0.8333, 0.8333, 0.5432], ["C", 0.6667, 1.0, 0.5432], ["C", 0.8333, 0.3333, 0.5432], ["C", 0.0, 0.6667, 0.5432], ["C", 0.0, 0.1667, 0.5432], ["Si", 0.1667, 0.5, 0.5008], ["Si", 0.3333, 0.8333, 0.5008], ["Si", 0.1667, 1.0, 0.5008], ["Si", 0.3333, 0.3333, 0.5008], ["Si", 0.5, 0.6667, 0.5008], ["Si", 0.5, 0.1667, 0.5008], ["Si", 0.6667, 0.5, 0.5008], ["Si", 0.8333, 0.8333, 0.5008], ["Si", 0.6667, 1.0, 0.5008], ["Si", 0.8333, 0.3333, 0.5008], ["Si", 0.0, 0.6667, 0.5008], ["Si", 0.0, 0.1667, 0.5008], ["C", 0.1667, 0.6667, 0.4866], ["C", 0.3333, 0.0, 0.4866], ["C", 0.1667, 0.1667, 0.4866], ["C", 0.3333, 0.5, 0.4866], ["C", 0.5, 0.8333, 0.4866], ["C", 0.5, 0.3333, 0.4866], ["C", 0.6667, 0.6667, 0.4866], ["C", 0.8333, 0.0, 0.4866], ["C", 0.6667, 0.1667, 0.4866], ["C", 0.8333, 0.5, 0.4866], ["C", 0.0, 0.8333, 0.4866], ["C", 0.0, 0.3333, 0.4866], ["Si", 0.1667, 0.6667, 0.4444], ["Si", 0.3333, 0.0, 0.4444], ["Si", 0.1667, 0.1667, 0.4444], ["Si", 0.3333, 0.5, 0.4444], ["Si", 0.5, 0.8333, 0.4444], ["Si", 0.5, 0.3333, 0.4444], ["Si", 0.6667, 0.6667, 0.4444], ["Si", 0.8333, 0.0, 0.4444], ["Si", 0.6667, 0.1667, 0.4444], ["Si", 0.8333, 0.5, 0.4444], ["Si", 0.0, 0.8333, 0.4444], ["Si", 0.0, 0.3333, 0.4444], ["C", 1.0, 0.5, 0.4304], ["C", 0.1667, 0.8333, 0.4304], ["C", 0.0, 0.0, 0.4304], ["C", 0.1667, 0.3333, 0.4304], ["C", 0.3333, 0.6667, 0.4304], ["C", 0.3333, 0.1667, 0.4304], ["C", 0.5, 0.5, 0.4304], ["C", 0.6667, 0.8333, 0.4304], ["C", 0.5, 1.0, 0.4304], ["C", 0.6667, 0.3333, 0.4304], ["C", 0.8333, 0.6667, 0.4304], ["C", 0.8333, 0.1667, 0.4304], ["Si", 1.0, 0.5, 0.388], ["Si", 0.1667, 0.8333, 0.388], ["Si", 0.0, 0.0, 0.388], ["Si", 0.1667, 0.3333, 0.388], ["Si", 0.3333, 0.6667, 0.388], ["Si", 0.3333, 0.1667, 0.388], ["Si", 0.5, 0.5, 0.388], ["Si", 0.6667, 0.8333, 0.388], ["Si", 0.5, 1.0, 0.388], ["Si", 0.6667, 0.3333, 0.388], ["Si", 0.8333, 0.6667, 0.388], ["Si", 0.8333, 0.1667, 0.388], ["C", 0.1667, 0.6667, 0.3739], ["C", 0.3333, 0.0, 0.3739], ["C", 0.1667, 0.1667, 0.3739], ["C", 0.3333, 0.5, 0.3739], ["C", 0.5, 0.8333, 0.3739], ["C", 0.5, 0.3333, 0.3739], ["C", 0.6667, 0.6667, 0.3739], ["C", 0.8333, 0.0, 0.3739], ["C", 0.6667, 0.1667, 0.3739], ["C", 0.8333, 0.5, 0.3739], ["C", 0.0, 0.8333, 0.3739], ["C", 0.0, 0.3333, 0.3739], ["H", 0.1667, 0.6667, 0.35], ["H", 0.3333, 0.0, 0.35], ["H", 0.1667, 0.1667, 0.35], ["H", 0.3333, 0.5, 0.35], ["H", 0.5, 0.8333, 0.35], ["H", 0.5, 0.3333, 0.35], ["H", 0.6667, 0.6667, 0.35], ["H", 0.8333, 0.0, 0.35], ["H", 0.6667, 0.1667, 0.35], ["H", 0.8333, 0.5, 0.35], ["H", 0.0, 0.8333, 0.35], ["H", 0.0, 0.3333, 0.35], ["Si", 0.0011, 0.4966, 0.999], ["Si", 0.1633, 0.8335, 0.9991], ["Si", 0.9973, 0.0048, 0.0001], ["Si", 0.1642, 0.3328, 0.0021], ["Si", 0.3329, 0.6677, 0.0005], ["Si", 0.3292, 0.1626, 0.002], ["Si", 0.4967, 0.4973, 0.0011], ["Si", 0.667, 0.8339, 0.9997], ["Si", 0.4923, 0.9994, 0.9994], ["Si", 0.6638, 0.3352, 0.9994], ["Si", 0.8339, 0.6664, 0.9998], ["Si", 0.8251, 0.162, 0.0006], ["C", 0.1639, 0.6666, 0.0133], ["C", 0.3278, 0.9963, 0.0147], ["C", 0.1652, 0.1673, 0.0151], ["C", 0.3314, 0.4999, 0.0148], ["C", 0.5003, 0.8356, 0.0133], ["C", 0.498, 0.3314, 0.0146], ["C", 0.6654, 0.6652, 0.0132], ["C", 0.8298, 0.9995, 0.0148], ["C", 0.661, 0.167, 0.0132], ["C", 0.8336, 0.499, 0.0131], ["C", 0.9978, 0.8351, 0.013], ["C", 0.9956, 0.3296, 0.0139], ["Si", 0.1658, 0.6668, 0.0561], ["Si", 0.3322, 0.9989, 0.0567], ["Si", 0.1664, 0.1668, 0.057], ["Si", 0.3331, 0.5001, 0.0568], ["Si", 0.5004, 0.8343, 0.056], ["Si", 0.4999, 0.3329, 0.0567], ["Si", 0.6666, 0.6666, 0.0562], ["Si", 0.8326, 0.9998, 0.0567], ["Si", 0.6655, 0.1668, 0.0561], ["Si", 0.8336, 0.4997, 0.0561], ["Si", 0.9996, 0.8336, 0.056], ["Si", 0.9991, 0.3327, 0.0566], ["C", 0.1667, 0.5, 0.0703], ["C", 0.3333, 0.8333, 0.0703], ["C", 0.1667, 1.0, 0.0703], ["C", 0.3333, 0.3333, 0.0703], ["C", 0.5, 0.6667, 0.0703], ["C", 0.5, 0.1667, 0.0703], ["C", 0.6667, 0.5, 0.0703], ["C", 0.8333, 0.8333, 0.0703], ["C", 0.6667, 1.0, 0.0703], ["C", 0.8333, 0.3333, 0.0703], ["C", 0.0, 0.6667, 0.0703], ["C", 0.0, 0.1667, 0.0703], ["Si", 0.1667, 0.5, 0.1127], ["Si", 0.3333, 0.8333, 0.1127], ["Si", 0.1667, 1.0, 0.1127], ["Si", 0.3333, 0.3333, 0.1127], ["Si", 0.5, 0.6667, 0.1127], ["Si", 0.5, 0.1667, 0.1127], ["Si", 0.6667, 0.5, 0.1127], ["Si", 0.8333, 0.8333, 0.1127], ["Si", 0.6667, 1.0, 0.1127], ["Si", 0.8333, 0.3333, 0.1127], ["Si", 0.0, 0.6667, 0.1127], ["Si", 0.0, 0.1667, 0.1127], ["C", 0.1667, 0.6667, 0.1269], ["C", 0.3333, 0.0, 0.1269], ["C", 0.1667, 0.1667, 0.1269], ["C", 0.3333, 0.5, 0.1269], ["C", 0.5, 0.8333, 0.1269], ["C", 0.5, 0.3333, 0.1269], ["C", 0.6667, 0.6667, 0.1269], ["C", 0.8333, 0.0, 0.1269], ["C", 0.6667, 0.1667, 0.1269], ["C", 0.8333, 0.5, 0.1269], ["C", 0.0, 0.8333, 0.1269], ["C", 0.0, 0.3333, 0.1269], ["Si", 0.1667, 0.6667, 0.1691], ["Si", 0.3333, 0.0, 0.1691], ["Si", 0.1667, 0.1667, 0.1691], ["Si", 0.3333, 0.5, 0.1691], ["Si", 0.5, 0.8333, 0.1691], ["Si", 0.5, 0.3333, 0.1691], ["Si", 0.6667, 0.6667, 0.1691], ["Si", 0.8333, 0.0, 0.1691], ["Si", 0.6667, 0.1667, 0.1691], ["Si", 0.8333, 0.5, 0.1691], ["Si", 0.0, 0.8333, 0.1691], ["Si", 0.0, 0.3333, 0.1691], ["C", 1.0, 0.5, 0.1831], ["C", 0.1667, 0.8333, 0.1831], ["C", 0.0, 0.0, 0.1831], ["C", 0.1667, 0.3333, 0.1831], ["C", 0.3333, 0.6667, 0.1831], ["C", 0.3333, 0.1667, 0.1831], ["C", 0.5, 0.5, 0.1831], ["C", 0.6667, 0.8333, 0.1831], ["C", 0.5, 1.0, 0.1831], ["C", 0.6667, 0.3333, 0.1831], ["C", 0.8333, 0.6667, 0.1831], ["C", 0.8333, 0.1667, 0.1831], ["Si", 1.0, 0.5, 0.2255], ["Si", 0.1667, 0.8333, 0.2255], ["Si", 0.0, 0.0, 0.2255], ["Si", 0.1667, 0.3333, 0.2255], ["Si", 0.3333, 0.6667, 0.2255], ["Si", 0.3333, 0.1667, 0.2255], ["Si", 0.5, 0.5, 0.2255], ["Si", 0.6667, 0.8333, 0.2255], ["Si", 0.5, 1.0, 0.2255], ["Si", 0.6667, 0.3333, 0.2255], ["Si", 0.8333, 0.6667, 0.2255], ["Si", 0.8333, 0.1667, 0.2255], ["C", 0.1667, 0.6667, 0.2396], ["C", 0.3333, 0.0, 0.2396], ["C", 0.1667, 0.1667, 0.2396], ["C", 0.3333, 0.5, 0.2396], ["C", 0.5, 0.8333, 0.2396], ["C", 0.5, 0.3333, 0.2396], ["C", 0.6667, 0.6667, 0.2396], ["C", 0.8333, 0.0, 0.2396], ["C", 0.6667, 0.1667, 0.2396], ["C", 0.8333, 0.5, 0.2396], ["C", 0.0, 0.8333, 0.2396], ["C", 0.0, 0.3333, 0.2396], ["H", 0.1667, 0.6667, 0.2635], ["H", 0.3333, 0.0, 0.2635], ["H", 0.1667, 0.1667, 0.2635], ["H", 0.3333, 0.5, 0.2635], ["H", 0.5, 0.8333, 0.2635], ["H", 0.5, 0.3333, 0.2635], ["H", 0.6667, 0.6667, 0.2635], ["H", 0.8333, 0.0, 0.2635], ["H", 0.6667, 0.1667, 0.2635], ["H", 0.8333, 0.5, 0.2635], ["H", 0.0, 0.8333, 0.2635], ["H", 0.0, 0.3333, 0.2635], ["O", 0.2872, 0.9657, 0.8468], ["O", 0.9434, 0.5471, 0.756], ["O", 0.1198, 0.1636, 0.7529], ["O", 0.1824, 0.3357, 0.6508], ["Al", 0.8449, 0.5258, 0.6786], ["O", 0.8376, 0.9249, 0.9134], ["O", 0.6994, 0.5577, 0.8005], ["O", 0.679, 0.1041, 0.793], ["Al", 0.4101, 0.676, 0.8363], ["O", 0.5181, 0.0155, 0.6491], ["O", 0.9958, 0.027, 0.9644], ["O", 0.2426, 0.741, 0.7542], ["O", 0.6853, 0.8421, 0.9632], ["Mg", 0.6184, 0.1653, 0.9375], ["Al", 0.495, 0.9099, 0.8937], ["Mg", 0.1346, 0.344, 0.7722], ["Mg", 0.5134, 0.3391, 0.6806], ["Al", 0.186, 0.1895, 0.6789], ["Al", 0.1923, 0.0487, 0.7639], ["Al", 0.7969, 0.919, 0.8422], ["Al", 0.669, 0.8227, 0.7256], ["O", 0.9617, 0.2223, 0.9161], ["Al", 0.3293, 0.5067, 0.674], ["Mg", 0.1074, 0.4846, 0.8358], ["Al", 0.6753, 0.6704, 0.6748], ["O", 0.0672, 0.8706, 0.7481], ["O", 0.6775, 0.3312, 0.6508], ["O", 0.2046, 0.5126, 0.9143], ["Mg", 0.007, 0.7069, 0.9331], ["O", 0.686, 0.7499, 0.8593], ["Mg", 0.5, 0.8447, 0.6752], ["Mg", 0.2745, 0.4134, 0.886], ["O", 0.1606, 0.0037, 0.9105], ["Al", 0.3316, 0.0127, 0.6778], ["O", 0.3427, 0.3643, 0.6963], ["Al", 0.3115, 0.1594, 0.8944], ["O", 0.1651, 0.8429, 0.9617], ["O", 0.1721, 0.3343, 0.9639], ["O", 0.4722, 0.0098, 0.963], ["Al", 0.3113, 0.9845, 0.9379], ["O", 0.4855, 0.4764, 0.9645], ["O", 0.0059, 0.6736, 0.702], ["Al", 0.7249, 0.507, 0.9389], ["O", 0.3102, 0.5163, 0.7617], ["O", 0.3205, 0.1613, 0.965], ["Al", 0.8285, 0.1785, 0.8845], ["O", 0.7377, 0.5018, 0.8628], ["O", 0.6842, 0.0113, 0.6938], ["O", 0.4962, 0.6807, 0.8037], ["O", 0.5052, 0.5246, 0.6507], ["O", 0.1887, 0.5134, 0.6936], ["O", 0.343, 0.8659, 0.6961], ["Mg", 0.0085, 0.3506, 0.6783], ["Al", 0.9927, 0.9313, 0.8918], ["O", 0.6631, 0.3453, 0.9615], ["Al", 0.8513, 0.3672, 0.7367], ["O", 0.2024, 0.1014, 0.8029], ["O", 0.9299, 0.7454, 0.8923], ["O", 0.0467, 0.3008, 0.8138], ["Al", 0.69, 0.9656, 0.7771], ["Al", 0.7953, 0.4872, 0.7793], ["O", 0.3673, 0.0673, 0.7608], ["O", 0.1966, 0.8577, 0.6508], ["O", 0.8241, 0.6607, 0.6507], ["O", 0.014, 0.4861, 0.9624], ["Al", 0.8355, 0.0067, 0.6734], ["Mg", 0.1035, 0.1636, 0.8307], ["O", 0.6598, 0.606, 0.9161], ["O", 0.0831, 0.6365, 0.8595], ["Al", 0.3321, 0.1281, 0.8299], ["O", 0.6853, 0.5245, 0.6943], ["Al", 0.0686, 0.389, 0.9384], ["O", 0.9928, 0.0202, 0.6505], ["Al", 0.8843, 0.062, 0.9417], ["Al", 0.654, 0.6915, 0.7895], ["O", 0.4401, 0.13, 0.9131], ["Al", 0.9109, 0.5186, 0.8768], ["Al", 0.245, 0.7896, 0.845], ["O", 0.9893, 0.5146, 0.6518], ["O", 0.348, 0.6672, 0.65], ["Mg", 0.4426, 0.5209, 0.7312], ["O", 0.3269, 0.3138, 0.913], ["O", 0.9777, 0.9894, 0.8559], ["O", 0.8307, 0.1689, 0.651], ["O", 0.7906, 0.0762, 0.8514], ["O", 0.1925, 0.0405, 0.6956], ["O", 0.9542, 0.2893, 0.7473], ["O", 0.6926, 0.3381, 0.756], ["Al", 0.6699, 0.4183, 0.8284], ["O", 0.8998, 0.3506, 0.8676], ["O", 0.6396, 0.6765, 0.7508], ["Al", 0.3297, 0.3222, 0.9507], ["O", 0.6819, 0.8378, 0.6496], ["O", 0.8393, 0.6564, 0.9627], ["O", 0.5055, 0.1561, 0.6939], ["O", 0.5251, 0.8512, 0.7562], ["O", 0.3233, 0.8427, 0.915], ["O", 0.5152, 0.2537, 0.8205], ["Mg", 0.1784, 0.6836, 0.6784], ["Al", 0.3533, 0.6894, 0.7748], ["O", 0.0002, 0.1569, 0.6955], ["O", 0.3365, 0.6659, 0.9649], ["Mg", 0.0069, 0.867, 0.7041], ["O", 0.828, 0.3513, 0.6974], ["O", 0.5265, 0.6833, 0.6983], ["O", 0.3328, 0.175, 0.6509], ["O", 0.4238, 0.8189, 0.8595], ["O", 0.8108, 0.1516, 0.9637], ["O", 0.5113, 0.7647, 0.9122], ["Mg", 0.3944, 0.9272, 0.7371], ["Al", 0.6618, 0.1646, 0.6762], ["O", 0.2816, 0.2139, 0.859], ["Al", 0.7457, 0.6535, 0.88], ["Al", 0.3322, 0.6873, 0.9274], ["Al", 0.0779, 0.7124, 0.7411], ["O", 0.8087, 0.8423, 0.6971], ["O", 0.7622, 0.8807, 0.8028], ["Mg", 0.8341, 0.2329, 0.8201], ["Mg", 0.5514, 0.1783, 0.7803], ["Al", 0.9638, 0.1376, 0.7346], ["O", 0.2943, 0.5103, 0.8513], ["Al", 0.6666, 0.772, 0.9271], ["O", 0.8609, 0.5039, 0.9158], ["O", 0.8183, 0.4103, 0.8128], ["O", 0.6589, 0.0732, 0.9032], ["O", 0.2679, 0.6896, 0.8139], ["O", 0.8023, 0.9834, 0.7462]]}, "structure_after_r2scan": {"lattice_angstrom": [[9.228, 5.328, 0.0], [-9.228, 5.328, 0.0], [0.0, 0.0, 44.668]], "sites_fractional": [["Si", 0.9995, 0.5024, 0.6143], ["Si", 0.1743, 0.8384, 0.615], ["Si", 0.0007, 0.0016, 0.6137], ["Si", 0.1685, 0.3314, 0.6128], ["Si", 0.3369, 0.6665, 0.6135], ["Si", 0.3343, 0.1683, 0.6137], ["Si", 0.5022, 0.5031, 0.613], ["Si", 0.6705, 0.8339, 0.6125], ["Si", 0.5042, 0.0025, 0.6127], ["Si", 0.6707, 0.3338, 0.6135], ["Si", 0.835, 0.6661, 0.6131], ["Si", 0.835, 0.1677, 0.6129], ["C", 0.1691, 0.668, 0.6006], ["C", 0.3372, 0.0035, 0.5994], ["C", 0.1676, 0.1661, 0.5991], ["C", 0.3342, 0.4993, 0.5992], ["C", 0.5023, 0.8336, 0.5995], ["C", 0.5028, 0.3354, 0.6003], ["C", 0.669, 0.6674, 0.5989], ["C", 0.8349, 0.0012, 0.5989], ["C", 0.6698, 0.1684, 0.5988], ["C", 0.835, 0.5007, 0.599], ["C", 0.0034, 0.8347, 0.6008], ["C", 0.0026, 0.3357, 0.6002], ["Si", 0.1668, 0.6668, 0.5578], ["Si", 0.3337, 0.0006, 0.5573], ["Si", 0.1666, 0.1662, 0.5571], ["Si", 0.3333, 0.4997, 0.557], ["Si", 0.5002, 0.8333, 0.5572], ["Si", 0.5005, 0.3336, 0.5575], ["Si", 0.667, 0.6666, 0.5569], ["Si", 0.8334, 0.0001, 0.557], ["Si", 0.6671, 0.167, 0.557], ["Si", 0.8336, 0.5, 0.5571], ["Si", 0.0009, 0.8336, 0.5578], ["Si", 0.0004, 0.334, 0.5574], ["C", 0.1667, 0.5, 0.5432], ["C", 0.3333, 0.8333, 0.5432], ["C", 0.1667, 1.0, 0.5432], ["C", 0.3333, 0.3333, 0.5432], ["C", 0.5, 0.6667, 0.5432], ["C", 0.5, 0.1667, 0.5432], ["C", 0.6667, 0.5, 0.5432], ["C", 0.8333, 0.8333, 0.5432], ["C", 0.6667, 1.0, 0.5432], ["C", 0.8333, 0.3333, 0.5432], ["C", 0.0, 0.6667, 0.5432], ["C", 0.0, 0.1667, 0.5432], ["Si", 0.1667, 0.5, 0.5008], ["Si", 0.3333, 0.8333, 0.5008], ["Si", 0.1667, 1.0, 0.5008], ["Si", 0.3333, 0.3333, 0.5008], ["Si", 0.5, 0.6667, 0.5008], ["Si", 0.5, 0.1667, 0.5008], ["Si", 0.6667, 0.5, 0.5008], ["Si", 0.8333, 0.8333, 0.5008], ["Si", 0.6667, 1.0, 0.5008], ["Si", 0.8333, 0.3333, 0.5008], ["Si", 0.0, 0.6667, 0.5008], ["Si", 0.0, 0.1667, 0.5008], ["C", 0.1667, 0.6667, 0.4866], ["C", 0.3333, 0.0, 0.4866], ["C", 0.1667, 0.1667, 0.4866], ["C", 0.3333, 0.5, 0.4866], ["C", 0.5, 0.8333, 0.4866], ["C", 0.5, 0.3333, 0.4866], ["C", 0.6667, 0.6667, 0.4866], ["C", 0.8333, 0.0, 0.4866], ["C", 0.6667, 0.1667, 0.4866], ["C", 0.8333, 0.5, 0.4866], ["C", 0.0, 0.8333, 0.4866], ["C", 0.0, 0.3333, 0.4866], ["Si", 0.1667, 0.6667, 0.4444], ["Si", 0.3333, 0.0, 0.4444], ["Si", 0.1667, 0.1667, 0.4444], ["Si", 0.3333, 0.5, 0.4444], ["Si", 0.5, 0.8333, 0.4444], ["Si", 0.5, 0.3333, 0.4444], ["Si", 0.6667, 0.6667, 0.4444], ["Si", 0.8333, 0.0, 0.4444], ["Si", 0.6667, 0.1667, 0.4444], ["Si", 0.8333, 0.5, 0.4444], ["Si", 0.0, 0.8333, 0.4444], ["Si", 0.0, 0.3333, 0.4444], ["C", 1.0, 0.5, 0.4304], ["C", 0.1667, 0.8333, 0.4304], ["C", 0.0, 0.0, 0.4304], ["C", 0.1667, 0.3333, 0.4304], ["C", 0.3333, 0.6667, 0.4304], ["C", 0.3333, 0.1667, 0.4304], ["C", 0.5, 0.5, 0.4304], ["C", 0.6667, 0.8333, 0.4304], ["C", 0.5, 1.0, 0.4304], ["C", 0.6667, 0.3333, 0.4304], ["C", 0.8333, 0.6667, 0.4304], ["C", 0.8333, 0.1667, 0.4304], ["Si", 1.0, 0.5, 0.388], ["Si", 0.1667, 0.8333, 0.388], ["Si", 0.0, 0.0, 0.388], ["Si", 0.1667, 0.3333, 0.388], ["Si", 0.3333, 0.6667, 0.388], ["Si", 0.3333, 0.1667, 0.388], ["Si", 0.5, 0.5, 0.388], ["Si", 0.6667, 0.8333, 0.388], ["Si", 0.5, 1.0, 0.388], ["Si", 0.6667, 0.3333, 0.388], ["Si", 0.8333, 0.6667, 0.388], ["Si", 0.8333, 0.1667, 0.388], ["C", 0.1667, 0.6667, 0.3739], ["C", 0.3333, 0.0, 0.3739], ["C", 0.1667, 0.1667, 0.3739], ["C", 0.3333, 0.5, 0.3739], ["C", 0.5, 0.8333, 0.3739], ["C", 0.5, 0.3333, 0.3739], ["C", 0.6667, 0.6667, 0.3739], ["C", 0.8333, 0.0, 0.3739], ["C", 0.6667, 0.1667, 0.3739], ["C", 0.8333, 0.5, 0.3739], ["C", 0.0, 0.8333, 0.3739], ["C", 0.0, 0.3333, 0.3739], ["H", 0.1667, 0.6667, 0.35], ["H", 0.3333, 0.0, 0.35], ["H", 0.1667, 0.1667, 0.35], ["H", 0.3333, 0.5, 0.35], ["H", 0.5, 0.8333, 0.35], ["H", 0.5, 0.3333, 0.35], ["H", 0.6667, 0.6667, 0.35], ["H", 0.8333, 0.0, 0.35], ["H", 0.6667, 0.1667, 0.35], ["H", 0.8333, 0.5, 0.35], ["H", 0.0, 0.8333, 0.35], ["H", 0.0, 0.3333, 0.35], ["Si", 0.9988, 0.4979, 0.0009], ["Si", 0.1637, 0.8316, 0.999], ["Si", 0.9989, 0.0018, 0.0], ["Si", 0.1633, 0.3316, 0.0026], ["Si", 0.3312, 0.6648, 0.0007], ["Si", 0.3284, 0.1625, 0.0014], ["Si", 0.4929, 0.4942, 0.0003], ["Si", 0.6674, 0.8348, 0.9986], ["Si", 0.4912, 0.9972, 0.9984], ["Si", 0.6618, 0.3312, 0.9997], ["Si", 0.833, 0.663, 0.9995], ["Si", 0.8322, 0.1662, 0.0007], ["C", 0.1642, 0.6664, 0.014], ["C", 0.3282, 0.9964, 0.0142], ["C", 0.1645, 0.1658, 0.0153], ["C", 0.3305, 0.4985, 0.0151], ["C", 0.4999, 0.8342, 0.0128], ["C", 0.4974, 0.3304, 0.0146], ["C", 0.6642, 0.6645, 0.012], ["C", 0.8308, 0.9994, 0.0142], ["C", 0.6628, 0.1641, 0.0125], ["C", 0.8305, 0.4966, 0.014], ["C", 0.9974, 0.8322, 0.013], ["C", 0.9971, 0.3316, 0.015], ["Si", 0.1662, 0.667, 0.0562], ["Si", 0.3322, 0.9989, 0.0563], ["Si", 0.1663, 0.1664, 0.0569], ["Si", 0.333, 0.4997, 0.0568], ["Si", 0.5005, 0.8341, 0.0557], ["Si", 0.4997, 0.3328, 0.0565], ["Si", 0.6662, 0.6664, 0.0556], ["Si", 0.8326, 0.9997, 0.0563], ["Si", 0.6656, 0.1659, 0.0558], ["Si", 0.8326, 0.4992, 0.0563], ["Si", 0.9997, 0.833, 0.0558], ["Si", 0.9995, 0.3329, 0.0569], ["C", 0.1667, 0.5, 0.0703], ["C", 0.3333, 0.8333, 0.0703], ["C", 0.1667, 1.0, 0.0703], ["C", 0.3333, 0.3333, 0.0703], ["C", 0.5, 0.6667, 0.0703], ["C", 0.5, 0.1667, 0.0703], ["C", 0.6667, 0.5, 0.0703], ["C", 0.8333, 0.8333, 0.0703], ["C", 0.6667, 1.0, 0.0703], ["C", 0.8333, 0.3333, 0.0703], ["C", 0.0, 0.6667, 0.0703], ["C", 0.0, 0.1667, 0.0703], ["Si", 0.1667, 0.5, 0.1127], ["Si", 0.3333, 0.8333, 0.1127], ["Si", 0.1667, 1.0, 0.1127], ["Si", 0.3333, 0.3333, 0.1127], ["Si", 0.5, 0.6667, 0.1127], ["Si", 0.5, 0.1667, 0.1127], ["Si", 0.6667, 0.5, 0.1127], ["Si", 0.8333, 0.8333, 0.1127], ["Si", 0.6667, 1.0, 0.1127], ["Si", 0.8333, 0.3333, 0.1127], ["Si", 0.0, 0.6667, 0.1127], ["Si", 0.0, 0.1667, 0.1127], ["C", 0.1667, 0.6667, 0.1269], ["C", 0.3333, 0.0, 0.1269], ["C", 0.1667, 0.1667, 0.1269], ["C", 0.3333, 0.5, 0.1269], ["C", 0.5, 0.8333, 0.1269], ["C", 0.5, 0.3333, 0.1269], ["C", 0.6667, 0.6667, 0.1269], ["C", 0.8333, 0.0, 0.1269], ["C", 0.6667, 0.1667, 0.1269], ["C", 0.8333, 0.5, 0.1269], ["C", 0.0, 0.8333, 0.1269], ["C", 0.0, 0.3333, 0.1269], ["Si", 0.1667, 0.6667, 0.1691], ["Si", 0.3333, 0.0, 0.1691], ["Si", 0.1667, 0.1667, 0.1691], ["Si", 0.3333, 0.5, 0.1691], ["Si", 0.5, 0.8333, 0.1691], ["Si", 0.5, 0.3333, 0.1691], ["Si", 0.6667, 0.6667, 0.1691], ["Si", 0.8333, 0.0, 0.1691], ["Si", 0.6667, 0.1667, 0.1691], ["Si", 0.8333, 0.5, 0.1691], ["Si", 0.0, 0.8333, 0.1691], ["Si", 0.0, 0.3333, 0.1691], ["C", 1.0, 0.5, 0.1831], ["C", 0.1667, 0.8333, 0.1831], ["C", 0.0, 0.0, 0.1831], ["C", 0.1667, 0.3333, 0.1831], ["C", 0.3333, 0.6667, 0.1831], ["C", 0.3333, 0.1667, 0.1831], ["C", 0.5, 0.5, 0.1831], ["C", 0.6667, 0.8333, 0.1831], ["C", 0.5, 1.0, 0.1831], ["C", 0.6667, 0.3333, 0.1831], ["C", 0.8333, 0.6667, 0.1831], ["C", 0.8333, 0.1667, 0.1831], ["Si", 1.0, 0.5, 0.2255], ["Si", 0.1667, 0.8333, 0.2255], ["Si", 0.0, 0.0, 0.2255], ["Si", 0.1667, 0.3333, 0.2255], ["Si", 0.3333, 0.6667, 0.2255], ["Si", 0.3333, 0.1667, 0.2255], ["Si", 0.5, 0.5, 0.2255], ["Si", 0.6667, 0.8333, 0.2255], ["Si", 0.5, 1.0, 0.2255], ["Si", 0.6667, 0.3333, 0.2255], ["Si", 0.8333, 0.6667, 0.2255], ["Si", 0.8333, 0.1667, 0.2255], ["C", 0.1667, 0.6667, 0.2396], ["C", 0.3333, 0.0, 0.2396], ["C", 0.1667, 0.1667, 0.2396], ["C", 0.3333, 0.5, 0.2396], ["C", 0.5, 0.8333, 0.2396], ["C", 0.5, 0.3333, 0.2396], ["C", 0.6667, 0.6667, 0.2396], ["C", 0.8333, 0.0, 0.2396], ["C", 0.6667, 0.1667, 0.2396], ["C", 0.8333, 0.5, 0.2396], ["C", 0.0, 0.8333, 0.2396], ["C", 0.0, 0.3333, 0.2396], ["H", 0.1667, 0.6667, 0.2635], ["H", 0.3333, 0.0, 0.2635], ["H", 0.1667, 0.1667, 0.2635], ["H", 0.3333, 0.5, 0.2635], ["H", 0.5, 0.8333, 0.2635], ["H", 0.5, 0.3333, 0.2635], ["H", 0.6667, 0.6667, 0.2635], ["H", 0.8333, 0.0, 0.2635], ["H", 0.6667, 0.1667, 0.2635], ["H", 0.8333, 0.5, 0.2635], ["H", 0.0, 0.8333, 0.2635], ["H", 0.0, 0.3333, 0.2635], ["O", 0.2826, 0.9187, 0.8409], ["O", 0.9146, 0.5096, 0.754], ["O", 0.0868, 0.1184, 0.7526], ["O", 0.1768, 0.3286, 0.6502], ["Al", 0.8364, 0.5074, 0.677], ["O", 0.8322, 0.9012, 0.9133], ["O", 0.6941, 0.5187, 0.8016], ["O", 0.6549, 0.0608, 0.7915], ["Al", 0.3646, 0.5933, 0.839], ["O", 0.5148, 0.0073, 0.6492], ["O", 0.9978, 0.017, 0.9642], ["O", 0.2022, 0.6973, 0.7535], ["O", 0.6931, 0.853, 0.9614], ["Mg", 0.6007, 0.1552, 0.9342], ["Al", 0.4813, 0.8684, 0.892], ["Mg", 0.1062, 0.2974, 0.7721], ["Mg", 0.5065, 0.3288, 0.6805], ["Al", 0.1786, 0.172, 0.6782], ["Al", 0.1691, 0.0132, 0.764], ["Al", 0.7821, 0.8827, 0.8427], ["Al", 0.6797, 0.7692, 0.7265], ["O", 0.9557, 0.1963, 0.9139], ["Al", 0.3228, 0.4915, 0.6725], ["Mg", 0.0597, 0.432, 0.8344], ["Al", 0.6729, 0.6571, 0.673], ["O", 0.0434, 0.8397, 0.7465], ["O", 0.6809, 0.3303, 0.6503], ["O", 0.1578, 0.4932, 0.9186], ["Mg", 0.0085, 0.6655, 0.9358], ["O", 0.6857, 0.7247, 0.8632], ["Mg", 0.5053, 0.8386, 0.6771], ["Mg", 0.1662, 0.3524, 0.8919], ["O", 0.1535, 0.9814, 0.9101], ["Al", 0.3344, 0.0016, 0.6789], ["O", 0.3342, 0.3502, 0.6956], ["Al", 0.2964, 0.1483, 0.895], ["O", 0.1641, 0.8315, 0.9616], ["O", 0.1609, 0.3285, 0.9648], ["O", 0.4702, 0.0044, 0.9622], ["Al", 0.3007, 0.9645, 0.9355], ["O", 0.4718, 0.4698, 0.964], ["O", 0.9956, 0.6529, 0.7002], ["Al", 0.7236, 0.4922, 0.9398], ["O", 0.2775, 0.4764, 0.7627], ["O", 0.317, 0.1629, 0.9648], ["Al", 0.8102, 0.1407, 0.8838], ["O", 0.7272, 0.4666, 0.8639], ["O", 0.6893, 0.0143, 0.6924], ["O", 0.4712, 0.576, 0.8137], ["O", 0.5013, 0.5177, 0.6503], ["O", 0.189, 0.5023, 0.6938], ["O", 0.3429, 0.853, 0.6973], ["Mg", 0.0061, 0.3379, 0.6786], ["Al", 0.9834, 0.8989, 0.8917], ["O", 0.6562, 0.333, 0.9621], ["Al", 0.8264, 0.3294, 0.7358], ["O", 0.1882, 0.07, 0.8025], ["O", 0.924, 0.713, 0.8941], ["O", 0.0177, 0.252, 0.8125], ["Al", 0.6516, 0.9105, 0.7783], ["Al", 0.7777, 0.4421, 0.7801], ["O", 0.3432, 0.0294, 0.7603], ["O", 0.1979, 0.8496, 0.6511], ["O", 0.8199, 0.6511, 0.6497], ["O", 0.0021, 0.4884, 0.9644], ["Al", 0.8331, 0.9999, 0.6726], ["Mg", 0.0994, 0.1391, 0.8316], ["O", 0.6543, 0.5829, 0.9175], ["O", 0.0604, 0.5988, 0.8581], ["Al", 0.3183, 0.0862, 0.829], ["O", 0.6816, 0.513, 0.6932], ["Al", 0.0229, 0.3551, 0.9434], ["O", 0.9946, 0.0157, 0.6502], ["Al", 0.8755, 0.0356, 0.942], ["Al", 0.6245, 0.6358, 0.7933], ["O", 0.4277, 0.1221, 0.9129], ["Al", 0.8993, 0.4842, 0.8781], ["Al", 0.2283, 0.7417, 0.8441], ["O", 0.9877, 0.5039, 0.6513], ["O", 0.3473, 0.6599, 0.6503], ["Mg", 0.4107, 0.4966, 0.7314], ["O", 0.2892, 0.2945, 0.912], ["O", 0.9659, 0.9597, 0.8559], ["O", 0.8339, 0.1647, 0.6499], ["O", 0.7668, 0.036, 0.8512], ["O", 0.192, 0.0276, 0.6952], ["O", 0.9261, 0.249, 0.7467], ["O", 0.6714, 0.2952, 0.7565], ["Al", 0.6586, 0.379, 0.8296], ["O", 0.8875, 0.316, 0.8685], ["O", 0.6126, 0.6316, 0.7538], ["Al", 0.316, 0.3161, 0.9496], ["O", 0.6829, 0.8315, 0.6496], ["O", 0.839, 0.6445, 0.9627], ["O", 0.5047, 0.151, 0.6926], ["O", 0.474, 0.7967, 0.7649], ["O", 0.3174, 0.8228, 0.9141], ["O", 0.5041, 0.2154, 0.8205], ["Mg", 0.1771, 0.6717, 0.6783], ["Al", 0.3026, 0.6418, 0.7751], ["O", 0.9922, 0.1388, 0.6958], ["O", 0.3321, 0.6597, 0.9653], ["Mg", 0.0097, 0.8511, 0.7013], ["O", 0.8206, 0.3344, 0.6963], ["O", 0.5314, 0.6717, 0.6993], ["O", 0.3276, 0.1711, 0.6505], ["O", 0.3947, 0.7533, 0.8604], ["O", 0.8502, 0.1762, 0.9629], ["O", 0.4954, 0.7305, 0.9134], ["Mg", 0.3649, 0.8806, 0.7403], ["Al", 0.6618, 0.1585, 0.6758], ["O", 0.2703, 0.1691, 0.8578], ["Al", 0.7394, 0.6206, 0.8814], ["Al", 0.3137, 0.6606, 0.9279], ["Al", 0.0435, 0.6772, 0.7399], ["O", 0.8111, 0.8246, 0.6964], ["O", 0.7242, 0.8291, 0.8043], ["Mg", 0.8086, 0.1809, 0.8178], ["Mg", 0.5281, 0.1359, 0.7802], ["Al", 0.9318, 0.0958, 0.7342], ["O", 0.2278, 0.4378, 0.8549], ["Al", 0.6593, 0.7511, 0.9266], ["O", 0.8467, 0.4658, 0.917], ["O", 0.8081, 0.3684, 0.8134], ["O", 0.6398, 0.0408, 0.9028], ["O", 0.2422, 0.6301, 0.8139], ["O", 0.7667, 0.9364, 0.7464]]}, "definitions": "The barrier for holes is the channel's valence edge less the insulator's, and that for electrons is the insulator's conduction edge less the channel's. By our own rule, the glass's valence edge passes over one filled level for every 20 anions, which in oxides usually puts it 0.2 to 0.7 eV under the highest, and with nitrogen can put it further. Its conduction edge passes over up to as many empty levels that are spread over fewer than ten atoms.", "notes_on_the_results": {"known_limit": "Against 12 measured cases on GaN and SiC, ten of this method's conduction edges were within about 0.8 eV, as often high as low. MgO's was about 3 eV too low, and that of an oxide of Al and Ti 1.5 eV too high. So a change in the barrier for electrons between insulators was no better than predicting none. "}, "run_times": ["r²SCAN and HSE06 on the channel's crystal (8 atoms): 8 s on 16 vCPUs (Intel Xeon).", "melt, quench and vibrations of the glass with PET-MAD, 6 runs (127 atoms): 1,155 to 2,069 s each on 4 vCPUs (AMD EPYC, Intel Xeon).", "r²SCAN relaxation of the glass in the DFT code, 6 runs (127 atoms): 81 to 301 s each on 16 vCPUs (AMD EPYC, Intel Xeon).", "levels of the glass in the DFT code, once with HSE06 and twice with dielectric-dependent PBE0, 6 runs (127 atoms): 262 to 543 s each on 16 vCPUs (Intel Xeon).", "melt and quench of the insulator on the channel with PET-MAD, 10 runs (295 atoms): 669 to 1,123 s each on 16 vCPUs (AMD EPYC, Intel Xeon).", "r²SCAN relaxation of the stack in the DFT code, 10 runs (391 atoms): 143 to 225 s each on 16 vCPUs (AMD EPYC, Intel Xeon)."]}